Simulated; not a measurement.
{"what": "the O 1s and Si 2p XPS lines at a defect", "defect": "a dangling bond on N, backed by two Si", "passivant": "O in place of the N", "place": "0.2 Å into the Si from interface 2, Si(110) under nitrided SiO₂", "stack": "nitrided SiO₂ on Si(110)", "series": ["XPS lines: O in place of the X (X is the site's own atom), at the dangling bond that H131 leaves in a stack of nitrided SiO₂ on Si(110), and in stacks of the same bonding, by the channel's share of Ge"], "model": "The clean cell has 235 atoms and is 10.9 × 11.5 Å in the plane. It repeats 19 Å of Si and 13 Å of amorphous SiO₂, with no vacuum. In the plane the Si has r²SCAN's lattice constant (a = 5.444 Å). The film is one small, fully bonded network of about 2.3 g/cm³, which stands in for the glass. It has five N atoms near interface 1 and three near interface 2, but its band edges and permittivity are taken as the pure oxide's. The channel's atoms with one, two and three bonds to O or N number 11, 0 and 0 at interface 1, and 10, 0 and 1 at interface 2. The cell is one of 48 networks that were annealed by switching bonds under a model of springs, with four H atoms on chosen sorts of site. The learned potential PET-MAD relaxed the lowest, and r²SCAN chose among eight for a low energy, a clean gap, a small field in the channel and a usual density. The cell was aged until 47 anneals and pushes with PET-MAD proposed nothing that r²SCAN put 0.01 eV lower. r²SCAN then relaxed its atoms and its period. A real interface has many local structures, and this is only one.", "method": "XPS binding energies by ΔSCF in VASP 6.6.1, with plane waves to 420 eV and PAW potentials, in the screened hybrid HSE06, the meta-GGA r²SCAN and the GGA PBEsol, each self-consistent. A binding energy is the total energy with one core electron taken from one atom, less the ground state's, with the atoms held. The valence electrons relax about the hole. The hole is spherical and has no spin, and the other core electrons are frozen, so there are no multiplets, spin–orbit splittings, satellites or widths. The structures were relaxed beforehand in our DFT code's HSE06. The runs have the one k-point (¼, ¼, ¼). The electron leaves the cell, and the hole's periodic images are removed by this study's own solution of Komsa and Pasquarello's model, with the layers' calculated optical permittivities. That leaves a lone hole at its nearest interface, with the thick layer on each side going on for ever, and with any layer of under 8.5 Å between them as it is. No layer has free carriers. The defect has the lowest form that a search found near its site, from starts that were built by rule or proposed by learned potentials. It's named as it was built, and its bonds show what it became. Only a few of the added and near atoms have a hole. Most near ones were picked for a bond to an added atom or for the largest change of their potential in our DFT code, so they aren't typical. Each charge has the spin that a search for lower electronic states found in our DFT code, and keeps it with the hole. Of the charges that stayed at the defect, those given are up to three that HSE06 has lowest as the Fermi level crosses the gap of Si, with the one at its top, and the neutral one of a bare O vacancy. None under −4 was tried, and those over +4 only for some impurities and added protons. The defect's own images are removed by that model too, with static permittivities, and its cell is lined up with the clean stack at the far atoms. The PAW files are H, N, O and Si_GW. VASP's warning from BRMIX comes once, as a charged cell's run starts from neutral atoms' densities, and is harmless there. Where mixing didn't settle, a run went on by direct minimisation, and any error from FEXCP is that first try's.", "known_errors": "Against measurements, this study's HSE06 values (r²SCAN's at metals) were off on average by 0.32 eV (28.4%) in 55 shifts of atoms at interfaces or defects (with the right sign in 50 of the 51 of 0.3 eV or more), 0.33 eV (12.1%) in 16 shifts between layers (with the right sign in 16 of the 16 of 0.3 eV or more) and 0.42 eV (42% of a typical shift of 1 eV) in 38 lines counted from another element's or from a metal's Fermi level. Our marks are 25% with nine right signs in ten for each of the first two groups, and 0.5 eV for the third. By those, the first misses. Without GeO₂'s values, whose miss led us to change Ge's PAW file, the first group was 0.29 eV (26.6%) off, and the first misses. 49 more measured values have no calculated one. A measured peak's assignment to a bonding is itself often inferred, and some were measured on another shell, as Ga's and Ge's 3d. Of the shifts in the first two groups, O's 12 were 0.50 eV (32.1%) off; Si's 36 were 0.20 eV (10.8%) off. As a test of the frozen core, HSE06's shifts between gas molecules were set against all-electron ΔSCF in PySCF: O 1s was, on average over 15 shifts, 0.02 eV (1%) off; Si 2p was, on average over 5 shifts, 0.26 eV (12%) too large. In r²SCAN, a cell of twice the area moved six shifts in three clean stacks by up to 0.04 eV (4% of a shift of 1 eV), and a 4 × 4 mesh of k-points by up to 0.01. A shift between two layers includes this model's interface dipole. Its error can only be judged from the band offsets, which have the functional's own error too. Over this study's defects the size checks average 0.02, 0.03 and 0.07 eV at charges 0, ±1 and ±2 (about 9, 3 and 6% of the initial-state changes), though far-reaching forms have none. At ±3 and ±4, where few have one, the correction for the defect's images averages 0.4 eV (25%). No higher charge has one, so those are the least sure. ", "conventions": "A shift is positive where the binding energy is higher, and counts from a layer's mean line in the clean stack: O 1s from that of the amorphous SiO₂ and Si 2p from that of the Si. A mean line is that of the layer's regular inner atoms, with their mean initial state and the mean screening of up to three of them. A shift's initial-state part is that of the core's Kohn–Sham level in the ground state, and its final-state part is the rest, which comes from how the hole is screened. Each binding energy is calculated as a difference from the same line in a gas, and put on an absolute scale by the measured O 1s at 539.9 eV in H₂O (as given in Huang, J. Chem. Theory Comput., 20, 7990, 2024) and Si 2p at 107.3 eV in SiH₄ (as given in Ozaki, arXiv:1607.05544, 2016). A shift uses no measured value. The valence edge of Si is its bulk's, at the layer's middle in the clean stack, in each functional's own bands, and a crystal's includes spin–orbit coupling. Its distance from this cell's last filled level is our DFT code's, with r²SCAN's for PBEsol. A measurement from the Fermi level is higher by that level's height over the edge. An IAO charge is an atom's charge in our DFT code's intrinsic atomic orbitals, in HSE06, without the hole. Atoms keep their numbers in the clean stack. A depth counts from the plane that divides two layers, which an interface's own atoms can lie on either side of. Both interfaces are Si(110) under nitrided SiO₂. Added atoms follow the last. A change is an atom's binding energy with the defect, less its own in the clean stack. Places in Å count from the defect's centre, with z across the layers.", "mean_lines_of_the_clean_stack": [{"line": "Si 2p", "layer": "Si", "inner_atoms": 72, "of_which_a_hole_counts_in_the_mean": 1, "shift_eV": "the zero", "Si 2p binding energy from the valence edge of Si, eV": {"HSE06": 99.13, "r²SCAN": 99.26, "PBEsol": 99.58}, "standard_deviation_of_their_initial_state_shifts_in_PBEsol_eV": 0.04, "slope_of_the_layer's_initial_state_shifts_along_z_in_PBEsol_eV_per_nm": -0.01, "part of the line that is screening by the other layers, in the continuum model, eV": 0.03}, {"line": "Si 2p", "layer": "amorphous SiO₂", "inner_atoms": 16, "of_which_a_hole_counts_in_the_mean": 3, "shift_eV": {"HSE06": 3.9, "r²SCAN": 4.03, "PBEsol": 3.66}, "Si 2p binding energy from the valence edge of Si, eV": {"HSE06": 103.03, "r²SCAN": 103.29, "PBEsol": 103.23}, "standard_deviation_of_their_initial_state_shifts_in_PBEsol_eV": 0.15, "slope_of_the_layer's_initial_state_shifts_along_z_in_PBEsol_eV_per_nm": 0.06, "part of the line that is screening by the other layers, in the continuum model, eV": -0.21}, {"line": "O 1s", "layer": "amorphous SiO₂", "inner_atoms": 34, "of_which_a_hole_counts_in_the_mean": 3, "shift_eV": "the zero", "O 1s binding energy from the valence edge of Si, eV": {"HSE06": 531.99, "r²SCAN": 532.32, "PBEsol": 532.49}, "standard_deviation_of_their_initial_state_shifts_in_PBEsol_eV": 0.14, "slope_of_the_layer's_initial_state_shifts_along_z_in_PBEsol_eV_per_nm": 0.06, "part of the line that is screening by the other layers, in the continuum model, eV": -0.21}], "the_same_atoms_in_the_clean_stack": [{"atom": "Si3", "place": "1.1 Å into the Si from interface 2", "bonds_angstrom": {"N130": 1.711, "Si1": 2.346, "Si14": 2.364, "Si4": 2.366}, "iao_charge": 0.4, "Si 2p shift, eV": {"HSE06": 0.29, "r²SCAN": 0.31, "PBEsol": 0.25}, "parts_of_PBEsol's_shift_eV": {"initial_state": -0.11, "final_state": 0.36}}, {"atom": "Si160", "place": "0.8 Å into the amorphous SiO₂ from interface 2", "bonds_angstrom": {"O224": 1.605, "O180": 1.614, "N130": 1.688, "N129": 1.734}, "iao_charge": 1.67, "Si 2p shift, eV": {"HSE06": 2.43, "r²SCAN": 2.54, "PBEsol": 2.23}, "parts_of_PBEsol's_shift_eV": {"initial_state": 0.71, "final_state": 1.52}}, {"atom": "O232", "place": "2.1 Å into the amorphous SiO₂ from interface 2", "bonds_angstrom": {"Si149": 1.632, "Si146": 1.632}, "bond_angles_degrees": [127], "iao_charge": -0.92, "O 1s shift, eV": {"HSE06": -0.05, "r²SCAN": -0.06, "PBEsol": -0.06}, "parts_of_PBEsol's_shift_eV": {"initial_state": 0.28, "final_state": -0.34}}], "with_the_defect": [{"charge": "0", "net_spin_moment_mu_B": 0, "Fermi levels at which our DFT code's HSE06 has it lowest of the charges that stayed at the defect, in eV over the valence edge of Si where that layer comes nearest, in a gap of 1.13 eV": [0.0, 1.13], "place": "0.1 Å into the amorphous SiO₂ from interface 2", "new_bonds_angstrom": {"Si3–O236": 1.64, "Si160–O236": 1.61}, "atoms_with_a_hole": [{"atom": "O236", "which": "added", "place": "0.1 Å into the amorphous SiO₂ from interface 2", "bonds_angstrom": {"Si160": 1.606, "Si3": 1.642}, "bond_angles_degrees": [140], "iao_charge": -0.9, "O 1s shift, eV": {"HSE06": -1.04, "r²SCAN": -1.05, "PBEsol": -1.06}, "parts_of_PBEsol's_shift_eV": {"initial_state": -0.02, "final_state": -1.04}}, {"atom": "Si3", "which": "bonded to the added O", "place": "1.1 Å into the Si from interface 2", "bonds_angstrom": {"O236": 1.642, "Si1": 2.348, "Si14": 2.362, "Si4": 2.377}, "iao_charge": 0.5, "Si 2p shift, eV": {"HSE06": 0.75, "r²SCAN": 0.76, "PBEsol": 0.67}, "parts_of_PBEsol's_shift_eV": {"initial_state": 0.29, "final_state": 0.38}, "change_eV": {"HSE06": 0.46, "r²SCAN": 0.45, "PBEsol": 0.42}, "parts_of_PBEsol's_change_eV": {"initial_state": 0.4, "final_state": 0.02}}, {"atom": "Si160", "which": "bonded to the added O", "place": "0.8 Å into the amorphous SiO₂ from interface 2", "bonds_angstrom": {"O224": 1.6, "O236": 1.606, "O180": 1.607, "N129": 1.729}, "iao_charge": 1.73, "Si 2p shift, eV": {"HSE06": 2.79, "r²SCAN": 2.91, "PBEsol": 2.56}, "parts_of_PBEsol's_shift_eV": {"initial_state": 0.95, "final_state": 1.61}, "change_eV": {"HSE06": 0.37, "r²SCAN": 0.36, "PBEsol": 0.33}, "parts_of_PBEsol's_change_eV": {"initial_state": 0.24, "final_state": 0.09}}, {"atom": "O232", "which": "3.1 Å from the defect's centre", "place": "2.1 Å into the amorphous SiO₂ from interface 2", "bonds_angstrom": {"Si146": 1.619, "Si149": 1.619}, "bond_angles_degrees": [128], "iao_charge": -0.92, "O 1s shift, eV": {"HSE06": -0.31, "r²SCAN": -0.32, "PBEsol": -0.33}, "parts_of_PBEsol's_shift_eV": {"initial_state": -0.09, "final_state": -0.24}, "change_eV": {"HSE06": -0.26, "r²SCAN": -0.26, "PBEsol": -0.27}, "parts_of_PBEsol's_change_eV": {"initial_state": -0.36, "final_state": 0.09}}], "near_atoms_angstrom": {"O236": [0.0, 0.0, 0.0], "Si160": [0.71, 1.26, -0.7], "Si3": [-1.07, -0.35, 1.2], "O180": [0.86, 0.81, -2.23], "O224": [2.17, 1.51, -0.08], "N129": [-0.11, 2.78, -0.64], "O232": [0.22, -2.35, -2.02], "Si1": [-2.39, 1.59, 1.21], "Si14": [0.35, -0.5, 3.08], "O194": [2.25, -2.52, -0.37], "Si4": [-2.17, -2.45, 1.07], "Si7": [-0.93, 3.37, 0.82], "Si2": [3.06, 1.43, 1.29], "O199": [-3.26, 1.69, -0.18], "Si24": [1.65, 1.47, 3.11], "Si146": [1.26, -3.38, -1.31], "Si156": [2.07, 0.43, -3.23]}, "PBEsol's initial-state changes of the near atoms' lines, with no hole, eV": {"Si160 2p": 0.24, "Si3 2p": 0.4, "O180 1s": 0.05, "O224 1s": 0.06, "N129 1s": 0.06, "O232 1s": -0.36, "Si1 2p": 0.03, "Si14 2p": 0.04, "O194 1s": -0.08, "Si4 2p": 0.04, "Si7 2p": 0.02, "Si2 2p": 0.02, "O199 1s": 0.03, "Si24 2p": 0.02, "Si146 2p": -0.16, "Si156 2p": 0.0}}], "agreement_of_the_functionals_on_the_changes": {"margin": 0.1, "all methods": {"on_each_atom's_sign": {"agree": 3, "disagree": 0}, "on_each_pair's_order": {"agree": 2, "disagree": 0, "too_close_to_tell": 1}}, "r²SCAN against HSE06": {"on_each_atom's_sign": {"agree": 3, "disagree": 0}, "on_each_pair's_order": {"agree": 2, "disagree": 0, "too_close_to_tell": 1}, "mean_difference": -0.00667, "mean_absolute_difference_as_percent_of_the_mean_size": 1.8, "mean_absolute_difference_in_changes_between_atoms_as_percent_of_their_mean_size": 1.4}, "PBEsol against HSE06": {"on_each_atom's_sign": {"agree": 3, "disagree": 0}, "on_each_pair's_order": {"agree": 2, "disagree": 0, "too_close_to_tell": 1}, "mean_difference": -0.03, "mean_absolute_difference_as_percent_of_the_mean_size": 8.3, "mean_absolute_difference_in_changes_between_atoms_as_percent_of_their_mean_size": 4.2}}, "median minutes for one hole on 32 CPUs, with each functional starting from the last one's orbitals": {"PBEsol": 3.1, "r²SCAN": 4.0, "HSE06": 16.0}, "run_times": ["single points of the ground state in VASP, in PBEsol, then r²SCAN, then HSE06, 2 runs (234 to 235 atoms): 1,757 to 1,958 s each on 32 vCPUs (Intel Xeon).", "single points with a core hole in VASP, in PBEsol, then r²SCAN, then HSE06, 14 runs (234 to 235 atoms): 1,020 to 2,049 s each on 32 vCPUs (AMD EPYC, Intel Xeon)."]}